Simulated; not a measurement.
{"formula": "Cd(VO)2(PO4)2", "space_group": "P2_1/c", "property": "Bader charges", "method": {"name": "r²SCAN+U (U = 1 eV on V), with Bader's analysis of the density", "program": "our DFT code", "known_error": "In our tests on over 100 crystals, our DFT code's and VASP's mean charges of an element differed by 0.01 e in the median, and by about 0.3 e at most, in perchlorates, where our DFT code's match a calculation with all the electrons."}, "notes": ["Sites are numbered by element in the order of the structure's list, and are given only where an element's atoms differ by 0.05 e or more.", "A Bader charge is not an oxidation state: in a salt it's usually smaller, and in an alloy it also counts how the atoms share the space.", "Our own script averages the atoms' charges, and gives any maximum of the density on a bond between two like atoms of a non-metal or metalloid to those atoms.", "The remaining notes are on the crystal's structure and ground state.", "r²SCAN+U can choose the wrong magnetic order, or give one to a crystal that really has none.", "A U can give moments to a compound with one d electron that really has none, as it does the metal SrVO₃, and VO₂, whose ions really pair."], "caution": "The crystal's structure or ground state is in some doubt; see the notes after the results.", "values": {"mean_charges_e": {"Cd": 1.45, "V": 2.21, "P": 3.89, "O": -1.36}, "charges_of_unlike_sites_e": {"O1": -1.48, "O2": -1.5, "O3": -0.87, "O4": -0.91, "O5": -1.49, "O6": -1.48, "O7": -1.48, "O8": -1.46, "O9": -1.47, "O10": -1.5}, "mean_basin_volumes_Å3": {"Cd": 15.4, "V": 7.3, "P": 2.7, "O": 14.1}}, "structure": {"cell": {"a": 5.179, "b": 7.963, "c": 17.224, "beta": 92.83}, "sites": [["Cd", "4e", 0.0944, 0.2239, 0.1829], ["V", "4e", 0.1583, 0.6258, 0.569], ["V", "4e", 0.457, 0.0332, 0.3518], ["P", "4e", 0.3348, 0.0628, 0.8151], ["P", "4e", 0.3595, 0.2323, 0.5154], ["O", "4e", 0.0949, 0.0109, 0.8596], ["O", "4e", 0.1353, 0.1371, 0.0111], ["O", "4e", 0.2051, 0.6951, 0.1103], ["O", "4e", 0.2321, 0.5926, 0.8171], ["O", "4e", 0.3016, 0.5203, 0.2352], ["O", "4e", 0.3225, 0.2452, 0.3002], ["O", "4e", 0.3257, 0.106, 0.4496], ["O", "4e", 0.3278, 0.1437, 0.5951], ["O", "4e", 0.3828, 0.6771, 0.4847], ["O", "4e", 0.4141, 0.5078, 0.642]], "relaxed_in": "r²SCAN+U (U = 1 eV on V)", "starting_structure": "a measured one from the Crystallography Open Database"}, "ground_state": {"method": "r²SCAN+U", "program": "our DFT code", "energy_above_hull_meV_per_atom": 0, "magnetic_order": "ferromagnetic", "kind_of_order_is_decided_in_this_method": false}, "notes_on_the_results": {"notes": ["The remaining notes are on the crystal's structure and ground state.", "The magnetic order is undecided, since the lowest states are too close to rank with confidence.", "The gap depends on the order: in r²SCAN+U and on the same k-points, another state, with opposed spins and no net moment, has a gap that is 0.17 eV wider."]}, "run_times": {"this_property": ["Our DFT code, r²SCAN+U single point with Bader charges (60 atoms, 64 k-points, spin-polarised): 2.1 min on 16 vCPUs (AMD EPYC)."]}}